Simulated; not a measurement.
{"formula": "BeSnSb2", "space_group": "I-42d", "property": "effective masses", "method": {"name": "r²SCAN+rVV10 without spin–orbit coupling or phonons, as the bare bands' conductivity masses, averaged over each edge's carriers at 300 K", "program": "The DFT code and BoltzTraP2 26.3.1", "known_error": "In our tests against HSE06 with spin–orbit coupling, r²SCAN's mean masses were 8% off for the electrons of 12 semiconductors and 13% off for the holes of nine, which were mostly too light."}, "notes": ["A carrier's mass is the harmonic mean over directions.", "The distance to the next band is the least at one k-point, among the states within 0.1 eV of the edge.", "Spin–orbit coupling on its heavy atoms can change the masses markedly.", "Spin–orbit coupling splits a degenerate valence top, and can make the holes' density-of-states mass lighter.", "Coordinates of k are in the reciprocal axes of the conventional cell.", "The remaining notes are on the crystal's structure and ground state.", "With spin–orbit coupling a gap in r²SCAN+rVV10 is usually too narrow, so it needn't be nearer the real one than the gap without."], "caution": "The crystal's structure or ground state is in some doubt; see the notes after the results.", "values": {"electron_mass_mₑ": 0.27, "electron_masses_by_direction_mₑ": {"in the ab plane": 0.21, "along c": 0.78}, "electron_density_of_states_mass_mₑ": 0.48, "effective_density_of_conduction_states_at_300_K_per_cm3": 8.4e+18, "conduction_bottom_at": "near k = (0, 0, 0.78)", "distance_to_the_next_conduction_band_eV": 0.0, "hole_mass_mₑ": 0.24, "hole_masses_by_direction_mₑ": {"in the ab plane": 0.23, "along c": 0.27}, "hole_density_of_states_mass_mₑ": 0.58, "effective_density_of_valence_states_at_300_K_per_cm3": 1.1e+19, "valence_top_at": "Γ", "distance_to_the_next_valence_band_eV": 0.0}, "structure": {"cell": {"a": 6.052, "c": 12.144}, "sites": [["Be", "4a", 0, 0, 0], ["Sn", "4b", 0, 0, 0.5], ["Sb", "8d", 0.1979, 0.25, 0.125]], "relaxed_in": "r²SCAN+rVV10", "starting_structure": "a calculated one, made by putting other elements into a structure from the Materials Project or the Crystallography Open Database and relaxing it with the learned potential PET-OMat"}, "ground_state": {"method": "r²SCAN+rVV10", "program": "dft", "energy_above_hull_meV_per_atom": 0, "magnetic_order": "none"}, "notes_on_the_results": {"notes": ["Two bands meet at the valence top.", "The remaining notes are on the crystal's structure and ground state.", "In r²SCAN+rVV10, a gap as narrow as this crystal's is often half the real one, or less."]}, "run_times": {"this_property": ["r²SCAN+rVV10 single point with band energies, 2 runs (8 atoms, 5×5×5 k-mesh): 13 s (bands at 1 k-point) and 19 s (bands at 30 k-points) on 4 vCPUs (AMD EPYC).", "r²SCAN+rVV10 single point with band energies, 5 runs (8 atoms, 5×5×5 k-mesh): from 11 s (bands at 134 k-points) to 48 s (bands at 320 k-points) on 16 vCPUs, summing to 2.0 min.", "BoltzTraP2, band interpolation and Boltzmann transport (8 atoms, 5 bands, 627 irreducible k-points): 14 s on 4 vCPUs (AMD EPYC).", "Together these used 36 vCPU-minutes."]}}